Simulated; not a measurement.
{"formula": "ScF3", "space_group": "Pm-3m", "property": "the electronic and static permittivities, Born charges and optical vibrations at Γ", "method": {"name": "the dielectric response, starting from the crystal as relaxed in PBE", "program": "our DFT code", "run_in": "PBE", "as_run": ["Our DFT code calculated the response to a field and the vibrations at Γ by perturbation theory in PBE, for the relaxed crystal."], "by_quantity": ["birefringence: PBE, of the electrons alone, at long wavelengths; in size", "refractive index: PBE, of the electrons alone, at long wavelengths"], "in_general": "Perturbation theory gives the electronic permittivity and, except in most magnets, the Born charges. Where it can't take the ground state's functional, another stands in. Harmonic vibrations give the ions' part. Against measurements, r²SCAN's electronic permittivity was typically 5% off (HSE06's 2%), at worst 31% high or 66% low, and the top frequency 3%. Across 120 crystals, r²SCAN's static permittivity was typically 4% off below 20, and 21% above. Our DFT code gives the electrons' response and force constants. A repeat uses VASP. Our own scripts take slopes where runs give only forces or Berry phases, impose symmetry and sum rules, find the modes, and apply Gonze and Lee's formulas."}, "notes": ["Our DFT code calculated the response to a field and the vibrations at Γ by perturbation theory in PBE, for the relaxed crystal."], "structure": {"cell": {"a": 4.063}, "sites": [["Sc", "1a", 0, 0, 0], ["F", "3d", 0.5, 0, 0]], "relaxed_in": "PBE", "starting_structure": "a measured one from the Crystallography Open Database"}, "values": {"electronic_permittivity": 2.23, "static_permittivity": 8.7, "refractive_index": 1.493, "birefringence": 0, "lowest_optical_vibration_at_Γ_in_cm⁻¹": 133, "highest_vibration_at_Γ_without_the_longitudinal_shift_in_cm⁻¹": 421, "highest_vibration_at_Γ_with_the_longitudinal_shift_in_cm⁻¹": 637}, "notes_on_the_results": {"notes": ["Electronic permittivity ε∞, with the ions held: 2.23. Well below the gap and above the vibrations, the mean gives a refractive index of 1.493.", "Born charges in e, as means over directions: Sc +3.98, F −1.33 (principal values −2.69, −0.65 and −0.65).", "Static permittivity, with the ions free and the cell held: 8.71. Of the 6.48 that the ions add to the mean, 4.16 comes from the vibration at 195 cm⁻¹ (kinetic energy 60% F and 40% Sc) and 2.33 from that at 421 cm⁻¹ (84% F and 16% Sc). The polar vibrations' mean frequency, weighted by what each adds and taken over inverse squares, is 230 cm⁻¹.", "Optical vibrations at Γ, without the longitudinal shift, in cm⁻¹: 133 (×3), 195* (×3), 421* (×3). Those marked * are infrared-active. The lowest one's kinetic energy is 100% F, and the highest one's 84% F and 16% Sc. With the field that a long polar wave brings, the highest frequency in any direction is 637 cm⁻¹, and that vibration's kinetic energy is 64% F and 36% Sc."]}, "run_times": {"this_calculation": ["Our DFT code, PBE DFPT Γ-point phonons, permittivity and Born charges with their ground state (4 atoms, 128 k-points): 9 s on 4 vCPUs (Intel Xeon)."]}}